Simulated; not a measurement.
{"formula": "TlAg2AuF8", "space_group": "P-1", "property": "orbital make-up of the electronic states", "method": {"name": "r²SCAN, with Löwdin's projections of the states", "program": "our DFT code", "known_error": "In our tests on 61 crystals, our DFT code and VASP agreed within 0.05 eV on a centre and 1 point on a share nine times in ten, but another choice of orbitals often changes a share by 10 to 60% of itself, and typically moves a centre by 0.1 eV, or by 0.3 for an early metal's d and 0.7 for a metal's p."}, "notes": ["Our DFT code projects the states on free atoms' orbitals, made orthogonal by Löwdin's method, and our own script averages over energy, so counts and shares are approximate.", "A shell's centre is the mean energy of the middle 80% of its filled states, over all its element's atoms, and its marks are the means around their 10% and 90% points. Its count includes its share of the bonds, so a formally empty shell has one too.", "What a shell has below the lowest energy that is counted, as in the 2s bands of N, O and F, is left out, so its count can be short.", "Energies are from the valence-band top, and states are counted down to −12 eV, or −17 for Tl 6s. A shell may have gaps between its marks, so its centre is a mean and needn't be a level. Weight in a distant band can pull a mark far out, and the centre too.", "The shares of the highest filled and the lowest empty state are means over any states that are degenerate with them. Those within 0.3 eV can differ, since a flatter band nearby can outweigh that state.", "The rest of the states lies in shells that aren't named, such as most elements' outer s, or in no orbital, as between the atoms. Most metals' empty p shells aren't projected on, so their neighbours' counts and shares take in part of that weight.", "These states are calculated without spin–orbit coupling, which would split Au 5d and Tl 6p.", "The remaining notes are on the crystal's structure and ground state.", "r²SCAN puts Cu's and Ag's filled d levels too high, so such a compound's gap is typically 1 to 2 eV too narrow, and can close."], "caution": "The crystal's structure or ground state is in some doubt; see the notes after the results.", "structure": {"cell": {"a": 3.62, "b": 5.225, "c": 9.548, "alpha": 91.6, "beta": 96.88, "gamma": 88.64}, "sites": [["Tl", "1a", 0, 0, 0], ["Ag", "2i", 0.4112, 0.506, 0.7202], ["Au", "1b", 0, 0, 0.5], ["F", "2i", -0.0462, 0.7012, 0.8468], ["F", "2i", 0.1096, 0.8223, 0.3278], ["F", "2i", 0.2699, 0.3008, 0.458], ["F", "2i", 0.4653, 0.187, 0.9054]], "relaxed_in": "r²SCAN", "starting_structure": "a calculated one from the Alexandria database"}, "values": {"filled_shells": {"Tl 6s": {"electrons_per_atom": 0.7, "centre_eV": -6.39, "lower_mark_eV": -6.8, "upper_mark_eV": -3.7}, "Tl 6p": {"electrons_per_atom": 0.5, "centre_eV": -4.36, "lower_mark_eV": -5.1, "upper_mark_eV": -2.8}, "Ag 4d": {"electrons_per_atom": 9.9, "centre_eV": -0.67, "lower_mark_eV": -2.3, "upper_mark_eV": -0.2}, "Au 5d": {"electrons_per_atom": 8.7, "centre_eV": -4.14, "lower_mark_eV": -7.2, "upper_mark_eV": -2.0}, "F 2p": {"electrons_per_atom": 5.6, "centre_eV": -3.93, "lower_mark_eV": -6.3, "upper_mark_eV": -2.1}}, "shares_within_0.3_eV_of_the_valence_band_top_percent": {"Ag 4d": 80, "F 2p": 18, "Au 5d": 1, "the rest": 1}, "shares_within_0.3_eV_of_the_conduction_band_bottom_percent": {"F 2p": 31, "Tl 6s": 24, "Au 5d": 22, "Ag 4d": 4, "Tl 6p": 1, "the rest": 19}, "shares_of_the_highest_filled_state_percent": {"Ag 4d": 77, "F 2p": 21, "Au 5d": 1, "the rest": 1}, "shares_of_the_lowest_empty_state_percent": {"Tl 6s": 40, "F 2p": 19, "Au 5d": 4, "Ag 4d": 2, "the rest": 34}}, "ground_state": {"method": "r²SCAN", "program": "our DFT code", "energy_above_hull_meV_per_atom": 32, "magnetic_order": "none"}, "notes_on_the_results": {"notes": ["The remaining notes are on the crystal's structure and ground state.", "The crystal's relaxation moved far from the starting structure."]}, "run_times": {"this_property": ["Our DFT code, r²SCAN single point with density of states (12 atoms, 105 k-points, 1,056-point k-mesh for the density of states): 92 s on 16 vCPUs (Intel Xeon)."]}}